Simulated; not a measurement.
{"film": "amorphous In–Ga–Zn oxide (In:Ga:Zn = 2:1:2)", "defect": "one added H", "method": "Plane-wave PAW DFT in VASP 6.6.1, with the potentials In_d, Ga_d_GW, Zn, O and H, at 450 eV, in a periodic amorphous cell of about 72 metal atoms, made self-consistent at the one k-point (¼, ¼, ¼). Each run begins with a rough one in PBEsol, which in a charged cell gives a BRMIX warning, as it starts from neutral atoms. Every run is a single point at a structure that r²SCAN relaxed in our DFT code, in a cell that a learned potential had quenched. A defect's structure is a minimum from a search about one site. It needn't be the lowest there, nor its charge the stable one. The cell has one defect for about 100 O, and a uniform background cancels any charge. Its O are matched to the perfect film's by the least movement, which also names any vacant site, and a distance from the defect is from the nearest of that site and its H. r²SCAN and LAK are meta-GGAs, and HSE06 is a screened hybrid. A shift is a core electron's binding energy, as XPS sees it, less its element's mean in the perfect cell. An initial-state shift has no hole, and is that of the depth of r²SCAN's 1s level, for the metals too. A shift with the hole comes from the cost in total energy of taking an electron from one atom's O 1s, In 3d, Ga 2p or Zn 2p shell and out of the cell, while the valence electrons relax, without spin, and the atoms and the other core electrons are held. That cost less the 1s level's depth is set against its mean over eight O, or two atoms of that metal, drawn at random from the perfect cell, and the difference is added to the initial-state shift. A defect's cell is aligned with the perfect one on the levels of the half of the atoms that lie furthest from the defect. The atoms described are any hydroxyl's O, the nearest metal to any H on metal and, where electrons are trapped, the nearby metal or pair of metals whose spheres gain most s electrons in r²SCAN. Beside an H, those must also match the metals that hold the electrons in our DFT code. If that leaves no O or no metal, the most changed one is added, which is that within 4 Å whose 1s level the defect moves most, up or down. In, Ga and Zn count as bonded to O within 2.65, 2.35 and 2.5 Å, and to H within 2.45, 2.2 and 2.25, and H to O within 1.3.", "film's_making": "The film is modelled by 7 cubic, periodic and stoichiometric cells of 161 atoms, with no surface and no hydrogen of their own. A learned potential cooled each from a melt, at 10 K/ps from 1,900 to 700 K, at no pressure. 1 more of this film's cells was dropped for beginning to crystallise. r²SCAN relaxed the cells to zero pressure, though a cube keeps a shear stress of about 1 GPa, and aged them: it put a vacancy (neutral, and +2) or a proton at each O, or a hydride beside each metal atom, relaxed, undid that and relaxed again, and kept any form that was over 0.04 eV lower with no O–O or metal–metal bond. A wider search can still find lower ones. A sputtered or ALD film isn't made so, and its structure may differ.", "known_errors": "An initial-state shift can have the wrong sign beside a defect: in our first 450 or so defects, r²SCAN's hole added 0.4 to 1.0 eV at a hydroxyl, and took 0.3 to 1.0 eV from a metal with trapped electrons, 0.2 ± 0.1 from a hydride's metal and 0.1 ± 0.2 from an O beside a vacancy. Beside a charged defect that was alone, with no free carriers, the shifts would be roughly 0.2 eV higher for each positive charge and lower for each negative one, which can be 100% of them, and that isn't added. The few drawn atoms leave the zero of the shifts with a hole unsure by about 0.04 eV, or 8% of a shift of 0.5 eV. In five defects' cells, a cutoff of 600 eV or four k-points moved r²SCAN's shifts by at most 0.01 eV, or 2% of their mean size. Between gases, such shifts were within about 5% of those of PySCF with all electrons, though each metal had only two or three gases. No larger cell was tried, and no second code has repeated a film.", "lab_check": "Against hydroxyls' measured O 1s shifts in eight crystalline hydroxides and oxyhydroxides, r²SCAN's were 14% (0.16 eV) off on average, mostly too small, which passes our bar of 25%. LAK's and HSE06's were 12% off. In amorphous InGaZnO₄, ZnGa₂O₄ and ZnAl₂O₄, seven separations of O 1s from a metal's line, less the same in that metal's own oxide, were 92% (0.23 eV) off in r²SCAN, which misses that bar, though the sources themselves scatter by 0.1 to 0.3 eV. The shifts of metal–metal bonds in GaSe and InSe had the right sign and were 33% too small, but are too few for a test. No shift at a vacancy or a hydride was checked.", "series": "XPS shifts: added H atoms in amorphous In–Ga–Zn oxide (In:Ga:Zn = 2:1:2)", "cell": {"name": "cell 4, site 146", "atoms_with_no_defect": "In28 Ga14 Zn28 O91", "side_Å": 12.72, "film's_density_g/cm³": 6.03}, "charge": "−1", "hydrogen_is": "H on metal", "atoms_within_4_Å_of_the_defect_or_described_below,_by_their_numbers_in_this_cell,_xyz_in_Å": "H 161: 0.00 0.00 0.00; Zn 45: -0.65 0.52 -1.35; Zn 42: 1.50 -0.85 0.29; O 121: 0.13 -2.28 0.76; O 83: 2.31 1.05 0.23; O 118: -1.81 2.01 -0.55; Ga 28: 1.33 1.90 1.53; O 85: 0.48 1.91 -2.22; O 146: -2.42 0.11 1.82; O 116: -1.49 -0.66 -2.65; O 81: 1.89 -2.31 -1.06; O 80: 0.70 0.92 2.99; Zn 68: 2.29 1.43 -1.85; Ga 40: -2.68 1.73 1.02; Ga 41: 0.22 -3.31 -0.90; Zn 62: -1.19 0.01 3.26; O 143: 0.27 3.33 1.06; Zn 53: -0.13 3.46 -0.89; O 90: 2.84 -1.41 1.69; Ga 34: -0.12 -2.96 2.38; Zn 56: 2.02 -0.69 3.35", "about_this_form": ["This form came from a search for H on metal, which usually isn't the lowest at this charge: in r²SCAN a hydroxyl beside a metal–metal bond is often lower."], "atoms": [{"line": "O 1s of atom 85", "is": "the most changed O within 4 Å", "neighbours_(and_how_many_O_each_metal_has)": "Zn at 1.91 Å (4 O), Zn at 1.99 Å (3 O), In at 2.10 Å (6 O), Zn at 2.13 Å (5 O)", "from_the_defect_Å": 2.97, "in_the_perfect_film": "Zn at 1.95 Å (4 O), Zn at 1.98 Å (4 O), In at 2.06 Å (6 O), Zn at 2.10 Å (5 O)", "moved_from_there_Å": 0.16, "initial-state_shift_in_r²SCAN_eV": 0.08, "of_which_the_change_from_the_perfect_film_eV": 0.21, "shift_with_the_hole_eV": {"r²SCAN": 0.11, "LAK": 0.08, "HSE06": 0.09}}, {"line": "Zn 2p of atom 45", "is": "the nearest metal to an H on metal", "neighbours": "O at 1.94, 1.99 and 2.05 Å; H at 1.59 Å; nearest metal Zn at 3.02 Å", "from_the_defect_Å": 1.59, "in_the_perfect_film": "O at 1.94, 1.97, 1.98 and 2.04 Å; nearest metal Zn at 2.94 Å", "moved_from_there_Å": 0.23, "initial-state_shift_in_r²SCAN_eV": 0.47, "of_which_the_change_from_the_perfect_film_eV": 0.43, "shift_with_the_hole_eV": {"r²SCAN": 0.16, "LAK": 0.12, "HSE06": 0.15}}], "other_atoms_within_4_Å": {"columns": "the atom (and its neighbours), its distance from the defect in Å, its initial-state shift in r²SCAN, and the change in that from the perfect film, in eV", "rows": ["Zn 42 (4 O and 1 H, was 4 O) 1.75 0.15 0.61", "O 121 (Ga2Zn) 2.41 -0.46 -0.15", "O 83 (InGaZn2, was GaZn2) 2.54 -0.01 0.13", "O 118 (InGaZn2) 2.76 0.22 0.07", "Ga 28 (4 O) 2.78 0.20 0.14", "O 146 (InGaZn) 3.03 -0.09 0.04", "O 116 (InGaZn) 3.11 0.27 -0.11", "O 81 (In2GaZn) 3.17 0.26 0.02", "O 80 (InGaZn2) 3.21 1.00 0.16", "Zn 68 (4 O) 3.27 -0.31 -0.09", "Ga 40 (4 O) 3.35 -0.07 0.02", "Ga 41 (5 O) 3.44 -0.09 -0.01", "Zn 62 (4 O) 3.47 0.03 0.08", "O 143 (GaZn3) 3.50 0.29 -0.06", "Zn 53 (5 O) 3.58 0.01 -0.10", "O 90 (In2Zn2, was InZn2) 3.60 -0.01 0.09", "Ga 34 (4 O) 3.80 -0.23 0.00", "Zn 56 (4 O) 3.97 0.60 0.13"]}, "initial-state_shifts_in_r²SCAN_of_the_cell's_91_O": {"mean_change_from_the_perfect_film_of_the_10_within_4_Å_eV": 0.04, "greatest_eV": {"here": 1.0, "at_the_same_sites_in_the_perfect_film": 0.84}, "number_over_+0.8_eV": {"here": 1, "at_the_same_sites_in_the_perfect_film": 3}}, "rough_addition_to_the_shifts_beside_the_defect_if_it_were_alone,_with_no_background_or_free_carriers,_as_a_point_charge_in_the_film's_calculated_static_permittivity_eV": -0.2, "mean_seconds_for_one_hole_on_16_vCPUs,_with_the_last_two_starting_from_r²SCAN's_orbitals": {"the start in PBEsol": 225, "r²SCAN": 370, "LAK": 460, "HSE06": 2540}, "run_times": ["r²SCAN ground state, with core levels and field gradients, in VASP, 2 runs (161 to 162 atoms): 710 to 863 s each on 16 vCPUs (Intel Xeon).", "single points with a core hole in r²SCAN, then LAK, then HSE06, in VASP, 2 runs (162 atoms): 3,533 to 3,660 s each on 16 vCPUs (AMD EPYC, Intel Xeon).", "LAK ground state, with core levels and field gradients, in VASP (162 atoms): 646 s on 16 vCPUs (Intel Xeon).", "HSE06 ground state, with core levels and field gradients, in VASP (162 atoms): 3,549 s on 16 vCPUs (AMD EPYC)."]}